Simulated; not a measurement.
{"formula": "Cu2B2SeS3", "space_group": "C2", "property": "surface energy and band edges", "of": {"face": "(2 0 -1)", "terminations": ["S, with B at 0.28 Å beneath it as cut", "Cu, with S at 0.47 Å beneath it as cut"]}, "method": {"name": "r²SCAN on a slab, with HSE06 for the band edges that are marked so", "program": "dft", "known_error": "In our tests on ten faces, ionisation energies were on average 0.4 eV off in HSE06 and 0.8 in r²SCAN, and up to 1.1 and 1.7 too low (MgO), and seven faces' affinities 0.3 and 0.4 eV off on average, and up to 0.9 and 1.2; the surface energy is untested."}, "notes": ["The band edges are the crystal's own, and leave out the face's states in the gap, which either side may hold.", "The cut breaks 7.5 Cu–S (2.27 to 2.28 Å), 3.8 B–S (1.95 Å) and 3.8 Cu–Se (2.38 Å) bonds per nm², for the two new faces together.", "The slab's two sides differ, so its energy and stress are their means, and any pair of numbers is in the order of the terminations.", "The slab is bare and stoichiometric. A learned potential (PET-OMat) chose its cut and starting positions, from which r²SCAN relaxed it, with its middle held. A reconstruction may have been missed.", "The remaining notes are on the crystal's structure and ground state.", "r²SCAN puts Cu's and Ag's filled d levels too high, so such a compound's gap is typically 0.6 to 1.1 eV too narrow, and can close."], "values": {"mean_surface_energy_J_per_m2": 0.53, "ionisation_energy_eV": [5.53, 4.77], "electron_affinity_eV": [3.73, 2.97], "ionisation_energy_hse06_eV": [6.09, 5.29], "electron_affinity_hse06_eV": [3.52, 2.72], "empty_surface_states_below_conduction_bottom_eV": 0.12, "mean_tensile_surface_stress_averaged_over_directions_N_per_m": -0.6, "outer_atoms_move_out_from_slab_middle_A": [{"S": -0.18}, {"Cu": -0.5}]}, "structure": {"cell": {"a": 10.436, "b": 5.014, "c": 5.116, "beta": 118.37}, "sites": [["Cu", "4c", 0.1335, 0, 0.8728], ["B", "4c", 0.1283, 0.5226, 0.3879], ["Se", "2a", 0, 0.3104, 0], ["S", "2b", 0, 0.7168, 0.5], ["S", "4c", 0.2499, 0.7674, 0.3059]], "relaxed_in": "r²SCAN", "starting_structure": "a calculated one from the Open Quantum Materials Database", "slab": {"atoms": 40, "thickness_A": 22.2, "surface_cell": {"a": 5.01, "b": 5.86, "gamma": 64.7}}}, "ground_state": {"method": "r²SCAN", "program": "dft", "energy_above_hull_meV_per_atom": 21, "magnetic_order": "none"}, "run_times": {"this_property": ["The learned potential PET-OMat, first guess at the structure, which DFT may not use (8 atoms): 12 s on 4 vCPUs (Intel Xeon).", "The learned potential PET-OMat, screening and relaxations of candidate slabs, 3 runs (at most 128 atoms): from 52 s (1 face) to 6.2 min (15 faces) on 16 vCPUs (AMD EPYC), summing to 8.6 min.", "r²SCAN single point, 10 runs (cell with vacuum): from 9 s (24 atoms, 16 k-points) to 61 s (80 atoms, 18 k-points) on 16 vCPUs (AMD EPYC), summing to 5.0 min.", "r²SCAN single point, 8 runs: from 8 s (8 atoms, 112 k-points) to 38 s (24 atoms, 16 k-points, cell with vacuum) on 4 vCPUs, summing to 3.2 min.", "r²SCAN relaxation in a fixed cell, 2 runs (24 atoms, 9 k-points, cell with vacuum, 6 steps): 27 to 31 s each on 4 vCPUs (AMD EPYC 9R45).", "r²SCAN relaxation in a fixed cell, 6 runs (cell with vacuum): from 18 s (24 atoms, 12 k-points, 5 steps) to 89 s (80 atoms, 10 k-points, 5 steps) on 16 vCPUs (AMD EPYC), summing to 4.1 min.", "r²SCAN single point with band energies, 4 runs (cell with vacuum): from 67 s (40 atoms, 16 k-points, bands at 38 k-points) to 3.6 min (80 atoms, 18 k-points, bands at 18 k-points) on 16 vCPUs (AMD EPYC), summing to 8.2 min.", "r²SCAN single point with band energies, 2 runs (8 atoms, bands at 1 k-point): 7 s (60 k-points) and 8 s (75 k-points) on 4 vCPUs (AMD EPYC).", "HSE06 single point with band energies (8 atoms, 75 k-points, bands at 3 k-points): 19 s on 16 vCPUs (AMD EPYC).", "HSE06 single point, 4 runs (cell with vacuum): from 2.9 min (24 atoms, 9 k-points) to 49 min (56 atoms, 8 k-points) on 16 vCPUs (AMD EPYC), summing to 61 min.", "Together these used 23 vCPU-hours.", "These runs were for 4 cuts of its faces together."]}}